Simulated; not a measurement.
{"formula": "YIn4", "space_group": "Imma", "property": "electric field gradients and quadrupole couplings", "method": {"name": "r²SCAN", "program": "dft", "known_error": "In our tests on 74 crystals, 83 quadrupole couplings of various elements lay typically 10% from the measured ones, and within 25% four times in five, though small ones can be far off."}, "notes": ["The gradients are for atoms at rest. Vzz is the tensor's principal value of largest size. A coupling is the size of eQVzz/h, for the isotope's tabulated quadrupole moment Q (Stone, IAEA, INDC(NDS)-0833, 2021). A site's number counts its element's sites in the structure's order.", "Spin–orbit coupling is left out, which can move the gradients at and beside In. In our tests it moved some heavy elements' by next to nothing, and Bi's in Bi₂Se₃ by over half."], "caution": "Some of these results are doubtful; see the notes after them.", "structure": {"cell": {"a": 4.798, "b": 6.642, "c": 15.705}, "sites": [["Y", "4e", 0, 0.25, 0.3992], ["In", "4a", 0, 0, 0], ["In", "4e", 0, 0.25, 0.6071], ["In", "8h", 0, 0.0087, 0.8032]], "relaxed_in": "r²SCAN", "starting_structure": "a guess, made by putting other elements into a structure that a learned potential had relaxed, and scaling its cell"}, "values": {"sites": {"Y": {"Vzz_1e21_V_per_m2": 1.83, "asymmetry": 0.6}, "In1": {"Vzz_1e21_V_per_m2": 11.4, "asymmetry": 0.11, "Vzz_axis": "at 41° to its shortest bond (to In)", "isotope": "115In", "quadrupole_coupling_size_MHz": 212, "highest_NQR_line_MHz": 35.4}, "In2": {"Vzz_1e21_V_per_m2": -6.75, "asymmetry": 0.54, "Vzz_axis": "along b (towards a neighbouring Y)", "isotope": "115In", "quadrupole_coupling_size_MHz": 126, "highest_NQR_line_MHz": 20.5}, "In3": {"Vzz_1e21_V_per_m2": -4.4, "asymmetry": 0.42, "Vzz_axis": "along a", "isotope": "115In", "quadrupole_coupling_size_MHz": 82.1, "highest_NQR_line_MHz": 13.5}}}, "ground_state": {"method": "r²SCAN", "program": "dft", "energy_above_hull_meV_per_atom": 59, "magnetic_order": "none"}, "notes_on_the_results": {"notes": ["By Löwdin's projections, In1's p orbital along the axis of Vzz holds 0.54 electrons, and the two across it 0.72 each on average; In2's p orbital along the axis of Vzz holds 0.70 electrons, and the two across it 0.59 each on average; In3's p orbital along the axis of Vzz holds 0.71 electrons, and the two across it 0.66 each on average. These counts move charge from anions to cations, so they compare only between sites with like neighbours, and to about 0.03 electron. In our tests an imbalance of under 0.2 electron followed the gradient poorly.", "At Y, a coarser mesh of k-points may change the gradient by up to a quarter, or by 0.04 × 10²¹ V/m² where it is small."]}, "run_times": {"this_property": ["r²SCAN single point with electric field gradients, 2 runs (10 atoms): 18 s (800 k-points) and 24 s (2,000 k-points) on 16 vCPUs (AMD EPYC).", "r²SCAN single point (10 atoms, 432 k-points): 14 s on 16 vCPUs (AMD EPYC).", "Together these used 15 vCPU-minutes."]}}